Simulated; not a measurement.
{"formula": "Cd3SiO5", "space_group": "P4/nmm", "property": "point defect", "of": {"defect": "interstitial H"}, "method": {"name": "r²SCAN supercell at one k-point, searched from several starting structures in PBEsol, corrected for its size, and set against HSE06's band edges", "program": "VASP 6.6.1, with our DFT code for the band edges and the permittivity, and pydefect 0.10.1 for the correction", "known_error": "Hydrogen's levels were 0.07 eV from measured ones on average in eight semiconductors; formation energies were 0.5 eV off for Schottky and Frenkel pairs, nearly all in halides, and a like calculation of neutral oxygen vacancies was 0.8 eV off."}, "notes": ["Charges from +1 to −1 were calculated, in a supercell of 72 atoms whose images lie 10.0 Å apart. There, at one mean-value k-point, away from Γ, VASP relaxed twelve defect structures with PBEsol, and then, with r²SCAN, the best at each charge that the defect held. A relaxation stops, often at its first step in the second functional, once it is predicted to gain under 4 meV more in the first or 8 meV in the second, and that gain is counted. One that runs out of steps may have up to 50 meV left. The size correction (after Kumagai and Oba) uses a static permittivity of 9.4 to 19.2 by axis.", "Only its likeliest places were calculated, so a lower one may have been missed. Only the nearest neighbours are listed, so longer bonds may be left out. HSE06 often makes so wide a gap too narrow, by a few tenths of an eV or, in the widest, by over 2 eV, so levels may lie further from one edge or both than is given, and one just inside the true gap may be missed. The edges' error also passes into the formation energies of charged states, and of those with a shallow or localised carrier.", "The remaining notes are on the crystal's structure and ground state.", "The gap of an oxide of Zn, Cd, In or tetravalent Sn in r²SCAN is often half the real one."], "caution": "Some of these results are doubtful; see the notes after them.", "values": {"host_band_gap_eV": 2.52, "stable_charges": [1, 0], "transition_levels": [{"charges": "+1/0", "above_valence_band_eV": 2.5, "below_conduction_band_eV": 0.02, "kind": "shallow donor"}], "formation_energy_with_fermi_level_at_valence_band_top_eV": {"+1": -2.06, "0": 0.44}, "formation_energy_with_fermi_level_in_mid_gap_eV": -0.8, "growth_for_these_energies": {"favours_the_defect": "most", "chemical_potentials_from_elements_at_0_K_eV": {"H": -0.71}, "in_equilibrium_with": ["H₂ gas at 1000 K and 1 bar"]}}, "structure": {"origin_choice": 2, "cell": {"a": 6.827, "c": 4.997}, "sites": [["Cd", "2c", 0.25, 0.25, 0.4647], ["Cd", "4d", 0, 0, 0], ["Si", "2b", 0.75, 0.25, 0.5], ["O", "2c", 0.25, 0.25, 0.8938], ["O", "8i", 0.25, 0.5607, 0.3008]], "relaxed_in": "r²SCAN", "starting_structure": "a calculated one from the Materials Project"}, "ground_state": {"method": "r²SCAN", "program": "our DFT code", "energy_above_hull_meV_per_atom": 1, "magnetic_order": "none"}, "notes_on_the_results": {"notes": ["Aligned by the mean electrostatic potential, HSE06's valence-band top lies 0.70 eV below r²SCAN's, and its conduction-band bottom 0.27 eV above r²SCAN's, whose gap is 1.54 eV with the supercell's settings. Unless it is said below, a deep level stays put while those edges move, so its depth changes by that edge's shift.", "The level (+1/0) is shallow: no deeper state of its electron was found by a search that began in PBEsol, and a hydrogen-like model with a calculated band mass of 0.28 free-electron masses binds it by roughly 0.017 eV.", "At a charge of +1, it has 1 O at 0.97 Å.", "With the Fermi level at the valence-band top, the formation energy is 4.94 eV at a charge of −1. By these runs that charge is never stable, and in a larger cell the defect may not keep it.", "H₂ is taken as no richer than at 1000 K and 1 bar, and all else is at 0 K. Steam and hydrogen's other gaseous compounds are counted only as solids at 0 K, so in a crystal that hydrogen reduces easily the true formation energy is higher. With the Fermi level less than 2.06 eV above the valence-band top its energy is below zero, so it would form until it had pushed the Fermi level back."]}, "run_times": {"this_property": ["Our DFT code, r²SCAN single point (18 atoms, 48 k-points): 8 s on 4 vCPUs (Intel Xeon 6975P-C).", "Our DFT code, HSE06 single point with band energies (18 atoms, 54 k-points, bands at 1 k-point): 34 s on 16 vCPUs (AMD EPYC).", "Our DFT code, r²SCAN single point with band energies (18 atoms, 108 k-points, bands at 4 k-points): 18 s on 4 vCPUs (AMD EPYC).", "Our DFT code, r²SCAN DFPT Γ-point phonons, permittivity and Born charges with their ground state (18 atoms, 72 k-points, further k-points of its own for the field's response): 83 s on 16 vCPUs (AMD EPYC).", "pydefect, finite-size charge corrections, 12 runs: 1 to 3 s each on 4 vCPUs (AMD EPYC), summing to 32 s.", "Its runs, timed or not, include those on the perfect crystal, and any on an element, but not those behind its hull of competing phases."]}}